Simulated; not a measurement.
{"material": "amorphous SiO₂/largely crystalline HfO₂ with an oxide layer of 75% Ac and 25% Ce", "family": "dipole layers between amorphous silica and largely crystalline hafnia", "design": {"dopant": "Ac", "codopant": "Ce", "share": 25}, "added_cations_1e14_per_cm2": {"Ac": 5.44, "Ce": 1.81}, "method": "Learned potentials made this structure. NEP89 quenched the two films, and PET-MAD relaxed them, and then, with every mass set to 25 u, melted the middle of the stack at 5000 K, held it at 3200 K for 4.5 ps, cooled it to 1400 K in 9 ps and then to 100 K, and relaxed it. r²SCAN at 500 eV (PAW, Γ point, dipole correction) then relaxed it for up to 12 steps, towards 0.12 eV/Å. Atoms tagged 0 stayed where the potentials put them, and those tagged 2 moved as one body. The undoped stacks' and crystalline oxides' values were calculated beforehand in the DFT code, with the same PAW files. A threshold shift is the vacuum step of a blank, which is the same stack with a layer of HfO₂, less this stack's.", "check_against_measurements": "This method missed its check: for six elements, differences between mean shifts were 0.32 V off, where 0.25 was allowed and predicting no change gives 0.44. That supports a large change's direction, and not its size. The other quantities are unchecked. No measured shift was compared for Ac. No measured shift was compared for Ce.", "limits": "There is no silicon channel, gate metal or fixed charge, and the layer was put at the interface by hand. The potentials have no explicit long-range electrostatics. PET-MAD's energies favour large dipoles more than r²SCAN's do, so it probably exaggerates differences between layers. The slab's free faces can set its gap. The melt's height is fixed by an assumed volume for each oxide, which the added thickness mostly repeats.", "note": "This is one small glass. Its step scatters from glass to glass by 0.6 to 1.2 V, depending on the layer, so only the mean of many is a prediction. A state's shares are as the DFT code divides it among the atoms, and another division would give other shares.", "zero_of_the_shifts": "The blank only adds HfO₂ to HfO₂, which should shift nothing, yet its vacuum step lies 0.26 ± 0.05 V from that of the stack with no layer, for an unknown cause. So the zero of these shifts is unsure by about that much, and those from the blank were mostly more negative than the measured ones.", "threshold_shift_of_all_cells_V": {"mean": -0.518, "standard_error": 0.067, "cells": 126, "mean_from_the_stack_with_no_layer": -0.249}, "r2SCAN": {"vacuum_step_hafnia_less_silica_eV": -0.913, "slab_gap_eV": 0.937, "highest_filled_state_shares": {"O": 0.95, "Si": 0.0, "Hf": 0.02, "Ac": 0.02, "Ce": 0.0}, "lowest_empty_state_shares": {"O": 0.04, "Si": 0.0, "Hf": 0.0, "Ac": 0.0, "Ce": 0.96}, "threshold_shift_V": -0.71, "largest_force_left_eV_per_angstrom": 0.074, "dopants": {"Ac": {"effective_coordination_number": 5.86, "oxygen_bond_angstrom": 2.55, "share_of_its_oxygens_on_Si": 0.38, "share_of_its_oxygens_on_Hf": 0.69}, "Ce": {"effective_coordination_number": 5.04, "oxygen_bond_angstrom": 2.246, "share_of_its_oxygens_on_Si": 0.55, "share_of_its_oxygens_on_Hf": 0.55}}, "Si_O_Si_bridges": 41, "oxygens_on_one_Si": 13, "O_O_bonds": 0}, "structure_from_the_learned_potentials": {"cell_angstrom": [10.5, 10.5, 30.0], "elements": "O Si O Si O O O Si Si Si Si O O O O O O O Si O O O O O O O O Si Si O O O Si Si Si Si O O O O O Si O Si Si O O Si O O O Si Si Si O O Si O O O O O O O O O O Si Si O O Si O O O O Hf O Hf O Hf O O O O O O O Hf O O O O Hf O Hf Hf Hf Hf Hf O O O O O O O O Hf Hf O O O O O O O O Hf Hf O O Hf O Hf O O Hf O Hf O Hf O O Hf O Hf O Hf Hf O Hf O O O Ac O O O Ac O Ac O Ac O O O O O Ce Ac O O Ce Ac", "tags": "111000110111011110001100110111010010110011110001111000000001000001000001122112111111121221121221221122221211112111222112122222222112112122121122111111111111111111111", "positions_angstrom": [[5.595, 6.51, 11.725], [6.272, 1.171, 13.54], [5.996, 2.212, 9.979], [8.991, 2.382, 6.466], [5.299, 9.043, 7.366], [9.316, 6.219, 5.38], [6.327, 1.967, 14.932], [8.978, 1.333, 11.859], [4.609, 7.704, 7.948], [0.603, 5.078, 10.369], [4.918, 1.543, 11.051], [3.394, 1.984, 10.581], [9.418, 9.768, 7.728], [1.805, 10.413, 10.488], [7.465, 5.505, 10.277], [2.579, 10.421, 14.31], [4.09, 5.265, 9.833], [3.86, 3.095, 8.254], [1.38, 1.75, 6.825], [6.755, 5.609, 5.373], [1.056, 3.862, 14.368], [4.784, 7.741, 9.526], [10.026, 8.776, 5.379], [5.055, 3.831, 6.114], [5.372, 2.086, 12.522], [8.462, 1.641, 10.335], [8.08, 2.36, 7.82], [1.159, 10.428, 15.143], [7.167, 6.021, 11.859], [8.054, 7.297, 12.368], [10.437, 7.407, 7.578], [0.225, 1.247, 14.704], [5.292, 5.45, 6.046], [2.692, 6.386, 6.397], [2.675, 0.931, 9.542], [8.342, 5.941, 9.006], [3.152, 7.288, 11.434], [9.9, 5.494, 9.457], [0.071, 2.704, 6.739], [8.96, 0.892, 5.762], [1.746, 4.226, 9.678], [10.349, 2.79, 14.132], [0.609, 5.425, 11.858], [0.534, 9.565, 11.11], [9.948, 10.167, 6.23], [8.339, 5.241, 7.565], [8.464, 3.611, 5.547], [7.326, 1.665, 9.152], [9.882, 0.01, 11.711], [1.131, 8.73, 12.328], [9.015, 3.226, 14.942], [4.161, 2.634, 6.732], [5.199, 0.071, 7.88], [8.218, 5.172, 5.946], [0.951, 0.298, 6.227], [2.693, 2.35, 6.06], [10.4, 7.28, 5.947], [2.547, 5.174, 7.49], [3.906, 0.121, 8.859], [10.399, 8.643, 9.94], [8.208, 7.57, 8.847], [5.4, 6.366, 7.413], [3.919, 6.022, 5.363], [6.625, 0.3, 8.588], [1.715, 1.569, 8.389], [7.762, 0.892, 12.872], [4.995, 1.237, 6.754], [9.597, 8.398, 8.578], [3.162, 4.442, 8.818], [3.12, 7.67, 7.291], [1.366, 6.71, 5.546], [4.394, 6.65, 10.665], [5.273, 4.594, 18.807], [1.794, 9.732, 24.632], [1.795, 6.234, 24.637], [9.122, 6.61, 15.286], [6.754, 9.957, 19.02], [1.792, 2.731, 24.633], [4.182, 7.054, 15.61], [0.302, 6.192, 20.989], [1.713, 1.961, 18.032], [9.977, 4.819, 18.544], [3.729, 8.537, 16.885], [2.966, 7.083, 19.456], [0.256, 9.701, 20.989], [4.199, 4.484, 22.623], [7.588, 4.173, 19.989], [9.448, 4.49, 22.622], [2.944, 7.983, 24.208], [0.465, 2.888, 16.86], [1.669, 0.08, 16.755], [9.452, 7.982, 22.624], [3.869, 5.126, 15.773], [2.941, 0.982, 24.206], [6.719, 0.985, 22.82], [6.362, 2.87, 19.097], [0.358, 9.732, 23.103], [5.609, 6.234, 23.108], [9.707, 7.951, 20.488], [9.733, 6.282, 17.26], [9.445, 0.988, 22.62], [1.474, 4.484, 22.818], [9.485, 9.736, 24.571], [9.483, 2.736, 24.573], [10.321, 7.792, 18.493], [9.486, 6.234, 24.579], [3.06, 7.61, 14.142], [8.293, 6.54, 20.372], [2.09, 4.2, 16.224], [9.497, 4.625, 20.429], [6.723, 4.485, 22.817], [5.246, 2.608, 20.906], [2.6, 2.06, 19.91], [6.039, 7.128, 15.067], [4.195, 0.983, 22.623], [7.046, 6.233, 24.636], [4.236, 9.735, 24.581], [9.888, 2.502, 12.543], [4.091, 0.942, 20.51], [8.19, 0.984, 24.205], [10.311, 2.767, 20.9], [4.236, 6.231, 24.576], [8.195, 7.983, 24.207], [1.478, 7.983, 22.817], [2.941, 4.481, 24.207], [7.042, 2.736, 24.634], [6.726, 7.982, 22.819], [5.605, 2.735, 23.107], [7.044, 9.732, 24.634], [4.404, 8.068, 20.461], [3.177, 9.703, 19.697], [5.606, 9.733, 23.108], [7.121, 10.108, 17.104], [5.476, 9.824, 20.955], [0.356, 2.734, 23.104], [7.834, 1.352, 19.448], [8.193, 4.484, 24.206], [1.47, 0.983, 22.816], [9.582, 0.843, 20.422], [0.358, 6.235, 23.107], [5.302, 6.297, 20.952], [6.678, 6.028, 19.258], [4.201, 7.989, 22.626], [4.232, 2.733, 24.575], [3.135, 2.32, 16.553], [4.57, 0.495, 16.144], [2.223, 4.053, 18.224], [4.773, 10.438, 11.33], [1.144, 6.078, 16.35], [7.837, 8.47, 14.37], [8.401, 9.47, 20.047], [3.212, 4.634, 20.215], [7.121, 3.031, 17.28], [8.887, 1.58, 16.809], [7.683, 6.096, 17.531], [0.162, 9.15, 15.057], [5.249, 0.98, 18.767], [7.259, 4.863, 12.944], [5.908, 8.032, 19.054], [1.985, 8.625, 18.186], [6.943, 4.547, 15.241], [0.044, 0.916, 18.716], [5.67, 10.187, 13.953], [3.444, 9.192, 12.56], [0.698, 6.749, 13.877]]}, "structure_after_r2SCAN": {"cell_angstrom": [10.5, 10.5, 30.0], "elements": "O Si O Si O O O Si Si Si Si O O O O O O O Si O O O O O O O O Si Si O O O Si Si Si Si O O O O O Si O Si Si O O Si O O O Si Si Si O O Si O O O O O O O O O O Si Si O O Si O O O O Hf O Hf O Hf O O O O O O O Hf O O O O Hf O Hf Hf Hf Hf Hf O O O O O O O O Hf Hf O O O O O O O O Hf Hf O O Hf O Hf O O Hf O Hf O Hf O O Hf O Hf O Hf Hf O Hf O O O Ac O O O Ac O Ac O Ac O O O O O Ce Ac O O Ce Ac", "tags": "111000110111011110001100110111010010110011110001111000000001000001000001122112111111121221121221221122221211112111222112122222222112112122121122111111111111111111111", "positions_angstrom": [[5.584, 6.5, 11.718], [6.267, 1.097, 13.453], [5.99, 2.238, 9.936], [8.991, 2.382, 6.466], [5.299, 9.043, 7.366], [9.316, 6.219, 5.38], [6.333, 1.838, 14.871], [8.978, 1.29, 11.795], [4.609, 7.704, 7.948], [0.577, 5.004, 10.353], [4.925, 1.552, 11.007], [3.395, 1.997, 10.567], [9.418, 9.768, 7.728], [1.81, 10.428, 10.466], [7.417, 5.487, 10.221], [2.61, 10.367, 14.204], [4.109, 5.248, 9.815], [3.86, 3.095, 8.254], [1.38, 1.75, 6.825], [6.755, 5.609, 5.373], [1.061, 3.785, 14.243], [4.799, 7.732, 9.52], [10.026, 8.776, 5.379], [5.055, 3.831, 6.114], [5.371, 2.063, 12.481], [8.464, 1.627, 10.287], [8.08, 2.36, 7.82], [1.195, 10.368, 15.04], [7.156, 5.969, 11.82], [8.054, 7.223, 12.337], [10.437, 7.407, 7.578], [0.267, 1.158, 14.558], [5.292, 5.45, 6.046], [2.692, 6.386, 6.397], [2.682, 0.941, 9.538], [8.342, 5.941, 9.006], [3.136, 7.276, 11.364], [9.888, 5.48, 9.453], [0.071, 2.704, 6.739], [8.96, 0.892, 5.762], [1.745, 4.202, 9.647], [10.364, 2.711, 14.027], [0.6, 5.324, 11.842], [0.554, 9.557, 11.071], [9.948, 10.167, 6.23], [8.339, 5.241, 7.565], [8.464, 3.611, 5.547], [7.319, 1.671, 9.134], [9.849, -0.052, 11.629], [1.183, 8.75, 12.286], [9.005, 3.104, 14.802], [4.161, 2.634, 6.732], [5.199, 0.071, 7.88], [8.218, 5.172, 5.946], [0.951, 0.298, 6.227], [2.693, 2.35, 6.06], [10.4, 7.28, 5.947], [2.547, 5.174, 7.49], [3.906, 0.121, 8.859], [10.459, 8.609, 9.904], [8.208, 7.57, 8.847], [5.4, 6.366, 7.413], [3.919, 6.022, 5.363], [6.625, 0.3, 8.588], [1.715, 1.569, 8.389], [7.757, 0.838, 12.791], [4.995, 1.237, 6.754], [9.597, 8.398, 8.578], [3.162, 4.442, 8.818], [3.12, 7.67, 7.291], [1.366, 6.71, 5.546], [4.402, 6.629, 10.648], [5.248, 4.52, 18.62], [1.723, 9.655, 24.458], [1.724, 6.157, 24.462], [9.1, 6.531, 15.193], [6.715, 9.866, 18.853], [1.722, 2.654, 24.458], [4.159, 6.939, 15.5], [0.244, 6.118, 20.824], [1.669, 1.921, 17.892], [9.922, 4.723, 18.392], [3.662, 8.416, 16.783], [2.874, 7.042, 19.301], [0.201, 9.609, 20.822], [4.128, 4.407, 22.448], [7.536, 4.099, 19.844], [9.378, 4.413, 22.447], [2.874, 7.906, 24.033], [0.429, 2.799, 16.692], [1.718, 0.022, 16.646], [9.382, 7.905, 22.449], [3.845, 5.024, 15.593], [2.871, 0.905, 24.03], [6.649, 0.908, 22.645], [6.336, 2.8, 18.932], [0.288, 9.655, 22.928], [5.539, 6.157, 22.932], [9.645, 7.865, 20.324], [9.716, 6.197, 17.125], [9.375, 0.912, 22.446], [1.403, 4.407, 22.644], [9.415, 9.659, 24.396], [9.413, 2.66, 24.398], [10.303, 7.733, 18.337], [9.416, 6.157, 24.404], [3.111, 7.581, 14.022], [8.233, 6.46, 20.245], [2.07, 4.124, 16.071], [9.442, 4.546, 20.266], [6.653, 4.408, 22.642], [5.2, 2.534, 20.741], [2.57, 1.992, 19.769], [6.0, 7.023, 14.981], [4.125, 0.906, 22.448], [6.976, 6.156, 24.461], [4.166, 9.658, 24.406], [9.924, 2.443, 12.432], [4.055, 0.877, 20.337], [8.12, 0.907, 24.03], [10.244, 2.68, 20.733], [4.166, 6.154, 24.401], [8.125, 7.906, 24.032], [1.408, 7.906, 22.642], [2.871, 4.404, 24.032], [6.972, 2.659, 24.459], [6.656, 7.905, 22.644], [5.535, 2.658, 22.932], [6.974, 9.656, 24.459], [4.349, 8.0, 20.28], [3.125, 9.639, 19.519], [5.536, 9.656, 22.933], [7.099, 9.944, 16.939], [5.423, 9.744, 20.785], [0.286, 2.657, 22.929], [7.791, 1.251, 19.27], [8.123, 4.407, 24.032], [1.4, 0.906, 22.641], [9.533, 0.753, 20.24], [0.288, 6.158, 22.932], [5.227, 6.23, 20.784], [6.635, 5.95, 19.108], [4.13, 7.912, 22.451], [4.162, 2.656, 24.4], [3.092, 2.272, 16.402], [4.539, 0.441, 16.041], [2.164, 3.97, 18.071], [4.794, 10.441, 11.241], [1.145, 6.027, 16.253], [7.781, 8.436, 14.366], [8.35, 9.377, 19.877], [3.195, 4.551, 20.062], [7.114, 2.949, 17.149], [8.844, 1.449, 16.646], [7.663, 6.036, 17.419], [0.222, 9.077, 15.022], [5.215, 0.896, 18.593], [7.225, 4.736, 12.81], [5.843, 7.948, 18.889], [1.927, 8.562, 18.02], [6.932, 4.472, 15.131], [0.02, 0.816, 18.559], [5.634, 10.109, 13.808], [3.482, 9.156, 12.49], [0.673, 6.738, 13.79]]}, "run_times": ["melt and quench of 2 cells with the learned potential PET-MAD, 64 runs (165 atoms): 2,107 to 7,137 s each on 4 vCPUs (AMD EPYC, Intel Xeon).", "r²SCAN relaxation, 128 runs (165 atoms): 450 to 18,720 s each on 16 vCPUs (AMD EPYC, Intel Xeon).", "HSE06 single point, 4 runs (165 atoms): 809 to 3,202 s each on 16 vCPUs (AMD EPYC, Intel Xeon)."]}